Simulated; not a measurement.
{"formula": "Sr2GaRuO6", "space_group": "Fm-3m", "property": "magnetic ordering temperature, exchange couplings and magnons", "method": {"name": "r²SCAN linear response, with a classical Monte Carlo", "program": "The DFT code and UppASD 6.0.2"}, "notes": ["These values belong to the calculated collinear order, which may well not be the real one, and another order would have others.", "The spins are turned slightly, with all the electrons free to relax, and the energy is mapped on E = −Σ J e·e over pairs of unit vectors, so a positive J favours parallel spins.", "The model leaves out anisotropy, which can hold a collinear order against a small gain.", "The Curie–Weiss temperature is much rougher than an ordering temperature, and can have the wrong sign where couplings compete.", "A coupling's neighbours are the number of such pairs that an atom of its first site has, on average.", "With the same couplings, quantum spins S would have mean-field and Curie–Weiss temperatures (S + 1)/S times as large as these classical ones.", "The remaining notes are on the crystal's structure and ground state.", "r²SCAN can choose the wrong magnetic order, or give one to a crystal that really has none."], "caution": "Some of these results are doubtful; see the notes after them.", "structure": {"cell": {"a": 7.804}, "sites": [["Sr", "8c", 0.25, 0.25, 0.25], ["Ga", "4a", 0, 0, 0], ["Ru", "4b", 0.5, 0.5, 0.5], ["O", "24e", 0.2511, 0, 0]], "relaxed_in": "r²SCAN", "starting_structure": "a calculated one from the Alexandria database"}, "values": {"neel_temperature_K": null, "mean_field_temperature_K": null, "curie_weiss_temperature_K": -328, "model_keeps_the_order": false, "magnon_bandwidth_meV": null, "mean_spins_with_what_they_induce_μB": {"Ru": 2.9}, "chief_couplings": [{"pair": "Ru–Ru", "distance_Å": 5.52, "neighbours": 4, "spins": "parallel", "J_meV": -10.1}, {"pair": "Ru–Ru", "distance_Å": 5.52, "neighbours": 8, "spins": "opposed", "J_meV": -6.1}, {"pair": "Ru–Ru", "distance_Å": 7.8, "neighbours": 4, "spins": "parallel", "J_meV": 1.0}, {"pair": "Ru–Ru", "distance_Å": 7.8, "neighbours": 2, "spins": "parallel", "J_meV": 0.6}, {"pair": "Ru–Ru", "distance_Å": 9.56, "neighbours": 16, "spins": "opposed", "J_meV": -0.06}, {"pair": "Ru–Ru", "distance_Å": 9.56, "neighbours": 8, "spins": "parallel", "J_meV": -0.03}]}, "ground_state": {"method": "r²SCAN", "program": "dft", "energy_above_hull_meV_per_atom": 0, "magnetic_order": "antiferromagnetic"}, "notes_on_the_results": {"notes": ["In this calculation it is an insulator. The moment on O (0.15 μB) counts as induced, and not as a spin. Induced moments are by Hirshfeld's partitioning.", "All of one atom's couplings add up to: Ru +14.2 meV. In such a sum each counts as positive where it favours this order. The model fades them out between 7 and 14 Å, and each sum is of the faded ones, though the chief couplings are given whole. Pairs that the crystal's symmetry relates have different couplings in this order, which no Heisenberg model on a rigid lattice would give. The couplings are therefore averaged, and then add up to: Ru +35.2 meV. In the model, parallel spins lie 60 meV per spin above this order, with the structure held.", "In the model this order is stable against every small turn, so no spiral, canting or other order lies lower. That is for the averaged couplings. With those that were calculated, a small turn lowers this order's energy markedly, so a canted state or another order may lie lower.", "In a classical Monte Carlo (UppASD) it orders at 64 K, against 136 K in mean field. Couplings that oppose this order cancel 46% of those that favour it. The Monte Carlo's figure is sensitive to errors in that share.", "Magnons, by UppASD's linear spin-wave theory without anisotropy: their band is 44 meV wide, and long waves travel at 26 km/s in the fastest direction. The long waves' speed in the slowest direction couldn't be settled.", "Since the couplings that were calculated leave this order far from stable, neither its ordering temperatures nor its magnons count as values.", "The response is on a k-mesh of 108 points, with a smearing of 0.05 eV.", "The remaining notes are on the crystal's structure and ground state.", "Without a U, the gap in r²SCAN of a compound with moments on an open d shell can be several times too narrow.", "The ground state leaves out spin–orbit coupling, which is strong on Ru, and can change or remove the moments, and with them the order and any gap."]}, "run_times": {"this_property": ["r²SCAN single point (20 atoms, 64 k-points, spin-polarised, light settings): 11 s on 4 vCPUs (AMD EPYC).", "r²SCAN single point with exchange couplings (20 atoms, 108 k-points, spin-polarised): 2.6 min on 16 vCPUs (Intel Xeon).", "UppASD, classical Heisenberg Monte Carlo temperature scan with the model's ground state and spin waves (2 spins and 86 couplings per cell, supercells of some thousands of spins): 89 s on 2 vCPUs (AMD EPYC).", "Together these used 46 vCPU-minutes."]}}